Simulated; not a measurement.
{"formula": "LuAgO2", "space_group": "R-3m", "property": "infrared spectrum", "method": {"name": "r²SCAN, from the harmonic vibrations at Γ and the Born charges", "program": "dft", "known_error": "In our tests of r²SCAN on 200 measured infrared and Raman lines of 41 crystals, half of the frequencies were within 1.6% and nine in ten within 7%, soft ones worst, but no intensity was compared with a measurement."}, "notes": ["By symmetry, the optical modes are A1g + Eg, seen in Raman spectra alone; and 2A2u + 2Eu, seen in infrared spectra alone.", "Only a few kinds of bond are examined in naming a mode's motion, so it may also stretch others.", "The lines are at their harmonic, transverse frequencies. Stability away from Γ wasn't calculated. Intensities are areas, averaged over directions and for a mole of the formula as it's written. A relative one has the largest as 100, and is null where symmetry forbids the line. Brackets give the direction of the field that is absorbed. Only the main shares of the kinetic energy are given.", "The remaining notes are on the crystal's structure and ground state.", "r²SCAN puts Cu's and Ag's filled d levels too high, so such a compound's gap is typically 0.8 to 1.5 eV too narrow, and can close."], "structure": {"cell": {"a": 3.4, "c": 18.7}, "sites": [["Ag", "3a", 0, 0, 0], ["Lu", "3b", 0, 0, 0.5], ["O", "6c", 0, 0, 0.1106]], "relaxed_in": "r²SCAN", "starting_structure": "a calculated one from the Materials Project"}, "values": {"infrared_active_lines": 4, "strongest_line_cm-1": 304, "its_intensity_km_per_mol": 1438, "total_intensity_km_per_mol": 2317, "highest_polar_longitudinal_frequency_cm-1": 639, "lines": [{"frequency_cm-1": 76, "symmetry": "Eu (⊥ c)", "relative_intensity": 0, "raman_active": false, "kinetic_energy": "Ag 65%, Lu 33%"}, {"frequency_cm-1": 201, "symmetry": "A2u (∥ c)", "relative_intensity": 3, "raman_active": false, "kinetic_energy": "Ag 54%, Lu 43%"}, {"frequency_cm-1": 304, "symmetry": "Eu (⊥ c)", "relative_intensity": 100, "raman_active": false, "kinetic_energy": "O 88%"}, {"frequency_cm-1": 396, "symmetry": "Eg", "relative_intensity": null, "raman_active": true, "kinetic_energy": "O 100%"}, {"frequency_cm-1": 510, "symmetry": "A2u (∥ c)", "relative_intensity": 58, "raman_active": false, "kinetic_energy": "O 86%", "motion": "stretches Ag–O"}, {"frequency_cm-1": 622, "symmetry": "A1g", "relative_intensity": null, "raman_active": true, "kinetic_energy": "O 100%", "motion": "stretches Ag–O"}]}, "ground_state": {"method": "r²SCAN", "program": "dft", "energy_above_hull_meV_per_atom": 0, "magnetic_order": "none"}, "notes_on_the_results": {"notes": ["The Born charges, as means over directions and each element's atoms, are 0.85 for Ag, 3.86 for Lu and −2.35 for O. A line's dipole needn't follow from the mean Born charges, since their principal values run from 0.37 to 1.80 for Ag."]}, "run_times": {"this_property": ["r²SCAN DFPT Γ-point phonons, permittivity and Born charges with their ground state (4 atoms, 196 k-points, further k-points of its own for the field's response): 22 s on 4 vCPUs (AMD EPYC)."]}}